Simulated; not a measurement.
{"property": "segregation of a dopant, solute or vacancy to a planar fault", "host": "Cu", "host_structure": "fcc", "fault": "intrinsic stacking fault on (1 1 1)", "guest": "Zn on a site of Cu", "series": ["Guests on sites of Cu at the intrinsic stacking fault on (1 1 1) in fcc Cu"], "definition": "A segregation energy is that of the cell with the guest at a site, less that with it at the reference, 11.4 Å from the fault's middle. A negative one means that the fault binds the guest.", "method": "r²SCAN, with plane waves and PAW, in a fixed periodic cell of 132 sites, in which the faults lie 23 Å apart and the guest 8.8 Å from its images. The learned potential PET-MAD, which knows no charge, relaxed 15 starts, with the guest or its neighbours pushed off each site. r²SCAN relaxed every atom, from each ideal site, keeping each start's symmetry. The plane waves faded out smoothly about a cutoff of 450 eV, with Gaussian smearing of 0.2 eV, and energies are taken to zero width. It was relaxed on 4×4×1 k-points, and its energy is on 7×7×2. The DFT code's search for lower electronic states ran on each final structure, on the coarser mesh, and included magnetic ones. PBEsol and RPBE repeated the main sites as single points on r²SCAN's structures, at 360 and 360 eV. The structures were scaled by 0.997 for PBEsol and 1.027 for RPBE, which brings the pure host to that functional's own volume. There is no spin–orbit coupling, and no vibration or temperature. Neighbours are listed out to 3.08 Å, or to 1.22 times the nearest one's distance if that is more.", "known_errors": "No segregation energy has been checked directly. The changes that they imply in an intrinsic fault's energy missed their check against four measured alloys of Cu and Ag, with 5 to 10% of solute: all fell, as measured, but the median error was 75% (8 mJ/m²), and the three of Cu fell too far. Wider or longer cells, or denser k-meshes, moved the energies of ten substitutional solutes in nonmagnetic elemental metals by 0.005 eV (5%) on average, and at most by 0.02. Larger cells weren't tried in compounds. A search with three times the starts and no symmetry changed one of 13 cases drawn at random, none of them an interstitial, by over 0.01 eV. That was Ni in TiN, by 0.06, which can leave its site in several directions. A metal's expansion is an estimate, corrected by the finer mesh's stress and a guessed stiffness, and can differ by 0.05 Å from its relaxed structure's.", "segregation_energy_on_the_site_nearest_the_fault's_middle_eV": {"r2SCAN": -0.031, "PBEsol": -0.033, "RPBE": -0.024}, "agreement": "The methods agree on the sign. They span 0.009, or 31% of their mean size.", "sites": [{"height_ang": -1.04, "segregation_energy_eV": {"r2SCAN": -0.031, "PBEsol": -0.033, "RPBE": -0.024}, "r2SCAN": {"without_the_guest": {"stacking": "hexagonal", "neighbours_ang": "9 Cu at 2.529, 3 Cu at 2.535", "bader_charge_e": 0.0}, "neighbours_ang": "6 Cu at 2.541, 6 Cu at 2.548", "move_off_the_site_ang": 0.0, "bader_charge_e": 0.24, "segregation_on_the_coarser_mesh_eV": -0.031}}, {"height_ang": -3.1, "segregation_energy_eV": {"r2SCAN": -0.007, "PBEsol": -0.009, "RPBE": -0.006}, "r2SCAN": {"without_the_guest": {"stacking": "cubic", "neighbours_ang": "12 Cu at 2.528", "bader_charge_e": 0.0}, "neighbours_ang": "12 Cu at 2.543", "move_off_the_site_ang": 0.0, "bader_charge_e": 0.24, "segregation_on_the_coarser_mesh_eV": -0.01}}, {"height_ang": -5.17, "segregation_energy_eV": {"r2SCAN": 0.001}, "r2SCAN": {"without_the_guest": {"stacking": "cubic", "neighbours_ang": "12 Cu at 2.528", "bader_charge_e": 0.0}, "neighbours_ang": "12 Cu at 2.543", "move_off_the_site_ang": 0.0, "bader_charge_e": 0.24, "segregation_on_the_coarser_mesh_eV": -0.003}}, {"height_ang": -9.3, "segregation_energy_eV": {"r2SCAN": 0.001}, "r2SCAN": {"without_the_guest": {"stacking": "cubic", "neighbours_ang": "12 Cu at 2.528", "bader_charge_e": 0.0}, "neighbours_ang": "12 Cu at 2.543", "move_off_the_site_ang": 0.0, "bader_charge_e": 0.24, "segregation_on_the_coarser_mesh_eV": 0.0}}, {"height_ang": 11.36, "role": "the reference", "stands_at_eV": 0.0, "r2SCAN": {"without_the_guest": {"stacking": "cubic", "neighbours_ang": "12 Cu at 2.528", "bader_charge_e": 0.0}, "neighbours_ang": "12 Cu at 2.543", "move_off_the_site_ang": 0.0, "bader_charge_e": 0.24}}], "change_in_the_fault's_energy_for_each_percent_of_those_sites_mJ_per_m2": {"about": "It's an estimate for dilute guests spread at random, with no segregation. One part sums the energies on the 6 atomic planes of Cu nearest the fault, and is uncertain by about 0.9, from the reference alone. The other is from the fault's own stress, as each per cent changes the lattice by +0.054%, taken as alike along all axes.", "r2SCAN": -2.0, "its_parts": {"from_the_sites": -2.2, "from_the_lattice": 0.2}}, "relaxation_volume_at_the_reference_from_the_cell's_pressure_r2SCAN_ang3": 1.8, "clean_fault_r2SCAN": {"energy_mJ_per_m2": 50.4, "expansion_along_the_normal_ang": 0.01, "volume_for_each_site_ang3": 11.43}, "perfect_crystal_r2SCAN": {"space_group": "Fm-3m (225)", "unstrained_cell_to_which_the_indices_refer": {"a_ang": 3.576, "b_ang": 3.576, "c_ang": 3.576, "alpha": 90.0, "beta": 90.0, "gamma": 90.0}, "bulk_modulus_at_fixed_shape_and_sites_GPa": 162}, "structures_r2SCAN": {"about": "The atoms are those nearest the guest, in Å from it, with z along the fault's normal.", "cell_ang": [[7.585, -4.379, 0.0], [0.0, 8.759, 0.0], [0.0, 0.0, 22.719]], "at_a_height_of_-1.04_ang": ["Zn 0.000 0.000 0.000", "Cu 1.271 2.201 -0.004", "Cu 2.541 0.000 -0.004", "Cu -1.271 -2.201 -0.004", "Cu 1.271 -2.201 -0.004", "Cu -2.541 0.000 -0.004", "Cu -1.271 2.201 -0.004", "Cu 1.271 0.734 -2.082", "Cu 1.272 0.735 2.082", "Cu 0.000 -1.468 -2.082", "Cu 0.000 -1.469 2.082", "Cu -1.271 0.734 -2.082", "Cu -1.272 0.735 2.082", "Cu -2.528 -1.460 2.074", "Cu 2.528 -1.460 2.074", "Cu 0.000 2.919 2.074", "Cu -2.529 -1.460 -2.074", "Cu 2.529 -1.460 -2.074", "Cu 0.000 2.920 -2.074", "Cu 0.000 0.000 4.143", "Cu 3.791 2.189 -0.004", "Cu 0.000 -4.378 -0.004", "Cu -3.791 2.189 -0.004", "Cu 1.264 -3.653 2.073", "Cu -2.531 2.921 2.073", "Cu 1.264 -3.653 -2.074", "Cu -2.531 2.921 -2.074", "Cu -1.264 -0.730 -4.140", "Cu 0.000 1.459 -4.140", "Cu 1.264 -0.730 -4.140"], "at_the_reference": ["Zn 0.000 0.000 0.000", "Cu 1.271 2.201 0.000", "Cu 2.541 0.000 0.000", "Cu -1.271 -2.201 0.000", "Cu 1.271 -2.201 0.000", "Cu -2.541 0.000 0.000", "Cu -1.271 2.201 0.000", "Cu 1.271 0.734 -2.079", "Cu -1.271 -0.734 2.079", "Cu 1.271 -0.734 2.079", "Cu 0.000 -1.468 -2.079", "Cu 0.000 1.468 2.079", "Cu -1.271 0.734 -2.079", "Cu 2.528 1.459 2.069", "Cu -2.528 -1.459 -2.069", "Cu 0.000 -2.919 2.069", "Cu 2.528 -1.459 -2.069", "Cu -2.528 1.459 2.069", "Cu 0.000 2.919 -2.069", "Cu 3.793 2.190 0.000", "Cu 0.000 4.379 0.000", "Cu 3.793 -2.190 0.000", "Cu 2.532 -2.921 2.067", "Cu 1.264 -3.653 -2.067", "Cu -1.264 3.653 2.067", "Cu -2.532 2.921 -2.067", "Cu 1.264 0.730 4.137", "Cu -1.264 -0.730 -4.137", "Cu 0.000 -1.459 4.137", "Cu 1.264 -0.730 -4.137"]}, "run_times": ["r²SCAN relaxation of the perfect crystal, in the DFT code (1 atoms): 12 s on 8 vCPUs (AMD EPYC).", "r²SCAN relaxation of a fault, with single points of it and of the perfect crystal, in the DFT code (11 atoms): 221 s on 16 vCPUs (AMD EPYC).", "a search of a guest's sites and forms on the learned potential PET-MAD (132 atoms): 42 s on 16 vCPUs (Intel Xeon).", "r²SCAN runs of the wide cell without a guest, in the DFT code, 2 runs (132 atoms): 47 to 160 s each on 16 vCPUs (AMD EPYC).", "r²SCAN relaxation and single point of a guest at one site, in the DFT code, 5 runs (132 atoms): 618 to 1,180 s each on 16 vCPUs (AMD EPYC).", "PBEsol search for the perfect crystal's volume, in the DFT code (1 atoms): 4 s on 8 vCPUs (AMD EPYC).", "PBEsol single points on r²SCAN's structures, in the DFT code, 3 runs (132 atoms): 209 to 495 s each on 16 vCPUs (AMD EPYC).", "RPBE search for the perfect crystal's volume, in the DFT code (1 atoms): 6 s on 8 vCPUs (AMD EPYC).", "RPBE single points on r²SCAN's structures, in the DFT code, 3 runs (132 atoms): 197 to 425 s each on 16 vCPUs (AMD EPYC)."]}